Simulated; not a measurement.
{"formula": "Co2PtSi4", "space_group": "R-3m", "property": "plasma frequency and Fermi velocity", "method": {"name": "r²SCAN", "program": "The DFT code and BoltzTraP2 26.3.1", "known_error": "In our tests on 28 metals, its plasma frequencies missed the measured ones by 13% in the median and were mostly too high, most of all in the magnets Fe and FeSn, at 1.7 and 2.6 times the measured."}, "notes": ["BoltzTraP2 interpolated the bands from 256 irreducible k-points. The sums over the Fermi surface are at 300 K, without spin–orbit coupling. The plasma frequency is Drude's, unscreened. All electrons are taken to have one mean free path λ, which isn't calculated. Correlations that make electrons heavier are left out.", "The remaining notes are on the crystal's structure and ground state.", "r²SCAN puts the magnetic metals Cr, Fe and Co too low in energy beside many of their compounds, so one that has been made can seem unstable, most of all where that element is among its competing phases."], "structure": {"cell": {"a": 3.601, "c": 24.892}, "sites": [["Co", "6c", 0, 0, 0.1021], ["Pt", "3a", 0, 0, 0], ["Si", "6c", 0, 0, 0.1946], ["Si", "6c", 0, 0, 0.3916]], "relaxed_in": "r²SCAN", "starting_structure": "a calculated one from the Alexandria database"}, "values": {"plasma_frequency_eV": 6.1, "rms_fermi_velocity_1e5_m_per_s": 6.8, "resistivity_times_mean_free_path_1e-16_ohm_m2": 9.24, "lowest_plasma_frequency_eV": 4.12, "highest_plasma_frequency_eV": 6.88, "resistivity_times_mean_free_path_along_best_axis_1e-16_ohm_m2": 7.38, "resistivity_times_mean_free_path_along_worst_axis_1e-16_ohm_m2": 18.6}, "ground_state": {"method": "r²SCAN", "program": "dft", "energy_above_hull_meV_per_atom": 82, "magnetic_order": "none"}, "notes_on_the_results": {"notes": ["The plasma frequency is 6.88 eV in the ab plane and 4.12 along c, with a root mean square of 6.10. On their own k-mesh, these sums have 0.41 states per eV and atom at the Fermi level.", "The resistivity times λ is 7.38 × 10⁻¹⁶ Ω m² in the ab plane and 18.6 along c, with a harmonic mean of 9.24."]}, "run_times": {"this_property": ["r²SCAN single point with band energies, 2 runs (7 atoms, 578 k-points): 16 s (bands at 256 k-points) and 21 s (bands at 111 k-points) on 4 vCPUs (Intel Xeon).", "r²SCAN single point with band energies (7 atoms, 578 k-points, bands at 320 k-points): 7 s on 16 vCPUs (Intel Xeon).", "BoltzTraP2, band interpolation and Boltzmann transport, 2 runs (7 atoms): 10 s (5 bands, 111 irreducible k-points) and 13 s (6 bands, 256 irreducible k-points) on 4 vCPUs (AMD EPYC).", "Together these used 5.9 vCPU-minutes."]}}